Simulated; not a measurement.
{"formula": "PtIrO4", "space_group": "I4_1md", "property": "relaxed structure and formation energy", "method": {"name": "r²SCAN", "program": "our DFT code", "known_error": "On oxides and halides in our tests, it missed measured formation enthalpies by 0.07 eV per atom and volumes by 1% on average. Its competing phases and elements may have used any of our builds. Put on one zero, their energies agreed within 0.13 meV per atom in nine of ten, but about one magnetic run in fifty ended in another state."}, "notes": ["A learned potential took the relaxation's first steps, and DFT finished it. No distortion of lower symmetry was looked for, except any that an order of spins or orbitals brings, so the crystal may be unstable against one.", "The values with spin–orbit coupling rest on a further run, with no atom moved and the spins started along c. All the others leave it out. In our tests on six compounds, our DFT code and VASP differed by 0.01 eV per atom on average in the coupling's effect on the formation energy.", "The hull is built from a list of measured and predicted phases of these elements, in the same method. Most of those were relaxed by a learned potential and then loosely by DFT, which in a few left the potential's cell as it was.", "In our tests the cohesive energies of 22 transition metals missed by 0.4 eV per atom on average, and a compound carries its elements' errors in proportion.", "A label such as O1 counts that element's sites, in the structure's order.", "The formation energy is relative to fcc Pt, fcc Ir and O₂ molecules.", "Our list of phases has no other structure of this formula, so none was compared.", "Its gap is called direct or indirect in the zone of the magnetic cell, which is twice as large as the crystal's primitive cell and folds its bands.", "r²SCAN can choose the wrong magnetic order, or give one to a crystal that really has none."], "caution": "Some of these results are doubtful; see the notes after them.", "structure": {"cell": {"a": 6.391, "c": 6.325}, "sites": [["Pt", "4a", 0, 0, 0], ["Ir", "4a", 0, 0, 0.4964], ["O", "8b", 0, 0.3052, 0.4996], ["O", "8b", 0, 0.3102, 0.9977]], "relaxed_in": "r²SCAN", "before_relaxation": {"source": "a calculated one from the Alexandria database", "space_group": "I4_1md", "cell": {"a": 6.47, "c": 6.42}, "sites": [["Pt", "4a", 0, 0, 0], ["Ir", "4a", 0, 0, 0.4974], ["O", "8b", 0, 0.3053, 0.5021], ["O", "8b", 0, 0.3108, 0.9965]]}}, "values": {"formation_energy_eV_per_atom": -0.764, "energy_above_hull_meV_per_atom": 23, "cohesive_energy_eV_per_atom": 4.79, "band_gap_eV": 0.09, "gap_is_direct": false, "least_direct_gap_eV": 0.22, "density_g_per_cm3": 11.6, "volume_Å3_per_atom": 10.76, "magnetic_order": "antiferromagnetic", "kind_of_order_is_decided_in_this_method": true, "net_moment_μB_per_formula_unit": 0.0, "formation_energy_with_spin_orbit_eV_per_atom": -0.797, "band_gap_with_spin_orbit_eV": 0.0, "dimensions_of_bonding": 3, "is_polar": true, "nearest_neighbours_Å": {"Ir–O": 1.95, "Pt–O": 1.98}, "neighbours": {"Pt": "6 O (2 at 1.98, 2 at 2.00 and 2 at 2.01 Å) [PtO₆ octahedron, angles 74 to 105°]", "Ir": "6 O (2 at 1.95 and 4 at 2.00 Å) [IrO₆ octahedron, angles 75 to 104°]", "O1": "2 Ir at 1.95 and 2.00 Å and 1 Pt at 2.01 Å", "O2": "2 Pt at 1.98 and 2.00 Å and 1 Ir at 2.00 Å"}, "shortest_distances_of_other_pairs_Å": {"Pt–Ir": 3.14, "Pt–Pt": 3.57, "Ir–Ir": 3.57}, "lowest_mixture_of_other_formulas": [{"formula": "IrO2", "space_group": "P4_2/mnm", "share_of_atoms": 0.5, "formation_energy_eV_per_atom": -0.949, "structure_is_from": "the Materials Project"}, {"formula": "PtO2", "space_group": "Pnnm", "share_of_atoms": 0.5, "formation_energy_eV_per_atom": -0.625, "structure_is_from": "the Materials Project"}], "energy_above_that_mixture_meV_per_atom": 23}, "notes_on_the_results": {"notes": ["Through its 6 O, Pt shares edges with 2 Ir, and corners with 4 Pt (Pt–O–Pt 127°) and 4 Ir. Through its 6 O, Ir shares edges with 2 Pt, and corners with 4 Pt and 4 Ir (Ir–O–Ir 129°).", "With spin–orbit coupling it has no gap, as the valence and conduction bands overlap by at least 0.15 eV.", "In r²SCAN, a gap as narrow as this crystal's is often half the real one, or less.", "The moments vanish in a run with spin–orbit coupling, so the magnetic order that is given may exist only without it."]}, "run_times": {"relaxation_and_ground_state": ["The learned potential PET-MAD, first guess at the structure, which DFT may not use (12 atoms): 10 s on 4 vCPUs (AMD EPYC).", "Our DFT code, r²SCAN single point, 7 runs (12 atoms): from 9 s (4×4×4 k-mesh, spin-polarised) to 24 s (192 k-points, spin-polarised, light settings) on 4 vCPUs (AMD EPYC), summing to 2.0 min.", "Our DFT code, r²SCAN single point, 7 runs (spin-polarised): from 13 s (12 atoms, 9×9×9 k-mesh) to 44 s (24 atoms, 384 k-points) on 16 vCPUs (AMD EPYC), summing to 2.4 min.", "Our DFT code, r²SCAN relaxation, 2 runs (spin-polarised, 5 steps): 12 s (12 atoms, 256 k-points) and 44 s (24 atoms, 96 k-points) on 16 vCPUs (AMD EPYC).", "Our DFT code, r²SCAN single point with band energies, 3 runs (24 atoms, spin-polarised): from 21 s (108 k-points, bands at 12 k-points) to 2.3 min (384 k-points, bands at 243 k-points) on 16 vCPUs (AMD EPYC), summing to 3.6 min.", "Our DFT code, r²SCAN+SOC single point with band energies, 2 runs (24 atoms, 108 k-points, bands at 12 k-points): 2.0 to 2.3 min each on 16 vCPUs (AMD EPYC).", "Our DFT code, r²SCAN+SOC single point with band energies (24 atoms, 108 k-points, bands at 12 k-points): 44 min on 16 vCPUs (AMD EPYC).", "Together these used 15 vCPU-hours."]}}